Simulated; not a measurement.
{"material": "ScPd₂Ga on Ga₂AsSb(001)", "family": "metallic compounds on III–V and II–VI semiconductors", "design": {"semiconductor": "Ga2AsSb", "face": "(001)", "contact": "ScPd2Ga"}, "name": "ScPd₂Ga on Ga₂AsSb(001)", "semiconductor": "Ga2AsSb", "semiconductor_face": "(001)", "contact": "ScPd2Ga", "contact_structure": "relaxed from COD 1523491", "contact_space_group": "Fm-3m", "spin": "none, so any magnetic order is left out", "terminating_element": null, "segregated_element": null, "method": "Periodic cells of alternating semiconductor and contact, each with two interfaces and its own orientation of the contact, which takes the strain. The learned potential PET-MAD chose each cell's endings and arrangement. Our DFT code then relaxed all but the semiconductor's middle in r²SCAN (PAW, 480 eV). A barrier joins r²SCAN's Fermi level to the bulk's HSE06 band edges through the electrostatic potential in that middle, with spin–orbit coupling in the valence edge. It and the interface energy are means of the cell's two interfaces. The interface energy is against the bulk semiconductor and the strained contact, whose strain energy is the learned potential's, at the chemical potentials given, which are in the middle of any range that is left free, and against the pure element for any added atoms. That with no reservoir has each cell at the potentials that favour it least, of those that the two crystals allow with the difference between the two mixed elements held as given. A relaxation has settled once its forces are under 0.12 eV/Å and the next step promises under 0.03 eV, or once they are under 0.35 eV/Å and two steps have gained under 0.03 eV.", "check_against_measurements": {"summary": "This method failed its comparison with measurements on such contacts. Against 47 published barriers of cleanly laid contacts on III–V crystals, nearly all pure metals and two on an antimony-covered face, it was 0.30 eV off (root mean square), and 0.19 eV too low on average. The difference between two contacts on one crystal was 0.22 eV off, which is worse than the 0.17 eV of predicting none, though the difference between two semiconductors under one metal did beat that. These compounds, the ordered alloys and interface energies are unchecked. So these values are this method's, and aren't known to be a real contact's.", "properties": {}}, "notes": ["arsenic's chemical potential is against its layers as r²SCAN relaxed them, which lie much further apart than in grey arsenic", "every interface is clean and at 0 K; the search lets the outer 3 to 4 Å of each crystal mix, which for a reactive metal can take up most or all of the contact, as that may be only 11 Å thick", "the search is short and can miss the lowest arrangement, and the barriers have no image lowering or band bending", "the k-mesh is shifted to leave out the zone's centre, so states at a band's very edge aren't sampled; a negative barrier means that the Fermi level lies in the band, and its size is rough", "VASP supplied the band edges' small steps from the k-mesh to the true extrema, and the spin–orbit shift", "the two mixed elements' chemical potentials differ as the energies of formation of GaAs and GaSb do, or as nearly as the contact allows", "Ga₂AsSb is an ordered crystal, which stands for the alloy with equal parts", "a parent compound's calculated gap is 0.2 to 0.4 eV too narrow, so this crystal's is probably narrower than the real alloy's"], "caution": "Some of these results are doubtful; see the notes after them.", "electron_barrier_eV": -0.07, "hole_barrier_eV": 0.48, "hse06_band_gap_eV": 0.41, "interface_energy_J_per_m2": 0.64, "interface_energy_with_no_reservoir_J_per_m2": 1.19, "values_are": "means over the cells", "cells_without_a_result": 0, "barrier_standard_error_eV": 0.09, "barrier_standard_error_is": "from the difference between a cell's two interfaces", "chemical_potentials_against_the_elements_eV": {"Ga": -0.2, "As": -0.63, "Sb": -0.2, "Sc": -1.7, "Pd": -0.85}, "cells": [{"contact_face": "(100)", "contact_strains_percent": [-6.8, -6.8], "area_angstrom2": 69.7, "formula": "As16Ga48Pd32Sb16Sc20", "electron_barrier_eV": -0.15, "hole_barrier_eV": 0.56, "interface_energy_J_per_m2": 0.72, "rough_electron_barriers_at_the_semiconductors_upper_and_lower_faces_from_the_field_in_its_middle_eV": [0.2, -0.5], "k_mesh": [4, 4, 1], "largest_force_eV_per_angstrom": 0.083, "relaxation_settled": true, "thickest_mixed_layer_angstrom": 0.0, "contact_atoms": 72, "contact_atoms_over_3.6_angstrom_from_the_semiconductors": 56, "structure_from_the_learned_potential": {"lattice_angstrom": [[8.351, 0.0, 0.0], [0.0, 8.351, 0.0], [-2.997, 2.072, 39.153]], "species": ["Pd", "Pd", "Pd", "Pd", "Pd", "Pd", "Pd", "Pd", "Ga", "Ga", "Ga", "Ga", "Sc", "Sc", "Sc", "Sc", "Sb", "Sb", "Sb", "Sb", "Ga", "Ga", "Ga", "Ga", "As", "As", "As", "As", "Ga", "Ga", "Ga", "Ga", "Sb", "Sb", "Sb", "Sb", "Ga", "Ga", "Ga", "Ga", "As", "As", "As", "As", "Ga", "Ga", "Ga", "Ga", "Sb", "Sb", "Sb", "Sb", "Ga", "Ga", "Ga", "Ga", "As", "As", "As", "As", "Ga", "Ga", "Ga", "Ga", "Sb", "Sb", "Sb", "Sb", "Ga", "Ga", "Ga", "Ga", "As", "As", "As", "As", "Sc", "Sc", "Sc", "Sc", "Ga", "Ga", "Ga", "Ga", "Pd", "Pd", "Pd", "Pd", "Pd", "Pd", "Pd", "Pd", "Sc", "Sc", "Sc", "Sc", "Ga", "Ga", "Ga", "Ga", "Pd", "Pd", "Pd", "Pd", "Pd", "Pd", "Pd", "Pd", "Sc", "Sc", "Sc", "Sc", "Ga", "Ga", "Ga", "Ga", "Pd", "Pd", "Pd", "Pd", "Pd", "Pd", "Pd", "Pd", "Sc", "Sc", "Sc", "Sc", "Ga", "Ga", "Ga", "Ga"], "cartesian_positions_angstrom": [[4.182, 6.266, -14.214], [0.006, 6.266, -14.214], [0.006, 2.09, -14.214], [4.182, 2.09, -14.214], [2.092, 4.179, -14.048], [6.268, 4.179, -14.047], [2.092, 8.354, -14.047], [6.268, 8.354, -14.046], [2.093, 6.266, -12.498], [2.093, 2.091, -12.498], [6.268, 6.266, -12.497], [6.268, 2.091, -12.497], [4.179, 0.004, -12.287], [0.004, 4.18, -12.287], [0.004, 8.356, -12.287], [4.179, 4.18, -12.287], [8.352, 2.092, -10.29], [4.176, 6.267, -10.29], [8.352, 6.267, -10.29], [4.176, 2.092, -10.289], [4.181, 4.18, -8.638], [0.005, 8.356, -8.638], [0.005, 4.18, -8.638], [4.181, 8.356, -8.638], [6.268, 8.359, -7.294], [6.268, 4.183, -7.294], [2.092, 0.007, -7.294], [2.092, 4.183, -7.293], [6.264, 6.272, -5.894], [6.264, 2.096, -5.894], [2.088, 6.272, -5.894], [2.088, 2.096, -5.894], [8.351, 6.264, -4.326], [0.0, 2.088, -4.326], [4.176, 6.264, -4.326], [4.176, 2.088, -4.326], [0.0, 0.0, -2.748], [0.0, 4.176, -2.748], [4.176, 0.0, -2.748], [4.176, 4.176, -2.748], [6.264, 8.351, -1.374], [6.264, 4.176, -1.374], [2.088, 0.0, -1.374], [2.088, 4.176, -1.374], [6.264, 6.264, 0.0], [6.264, 2.088, 0.0], [2.088, 6.264, 0.0], [2.088, 2.088, 0.0], [8.351, 6.264, 1.579], [0.0, 2.088, 1.579], [4.176, 6.264, 1.579], [4.176, 2.088, 1.579], [0.0, 0.0, 3.158], [0.0, 4.176, 3.158], [4.176, 0.0, 3.158], [4.176, 4.176, 3.158], [6.264, 8.351, 4.531], [6.264, 4.176, 4.531], [2.088, 0.0, 4.531], [2.088, 4.176, 4.531], [6.271, 6.264, 5.906], [6.271, 2.088, 5.906], [2.095, 6.264, 5.906], [2.095, 2.088, 5.906], [0.009, 2.081, 7.495], [4.184, 6.256, 7.495], [4.184, 2.081, 7.494], [0.01, 6.257, 7.495], [8.254, 4.168, 9.082], [4.078, 4.168, 9.082], [4.078, -0.007, 9.082], [8.254, -0.007, 9.082], [6.227, 4.173, 10.503], [2.051, 4.173, 10.503], [6.227, -0.003, 10.503], [2.051, -0.003, 10.503], [1.312, 2.08, 12.189], [5.488, 2.081, 12.189], [1.312, 6.256, 12.189], [5.488, 6.256, 12.19], [7.523, 4.16, 12.74], [3.347, -0.014, 12.74], [3.346, 4.161, 12.74], [7.522, -0.014, 12.74], [7.479, 6.25, 14.161], [3.303, 6.25, 14.162], [3.303, 2.075, 14.163], [7.478, 2.075, 14.164], [5.402, 4.165, 14.289], [1.226, -0.011, 14.289], [1.226, 4.165, 14.29], [5.402, -0.011, 14.29], [7.45, 4.165, 16.044], [7.45, -0.012, 16.044], [3.275, 4.164, 16.044], [3.274, -0.012, 16.044], [5.369, 6.251, 16.024], [5.369, 2.075, 16.024], [1.194, 6.25, 16.024], [1.194, 2.075, 16.024], [7.446, 6.252, 17.813], [7.446, 2.076, 17.812], [3.27, 6.252, 17.813], [3.27, 2.076, 17.812], [1.186, 4.164, 17.816], [1.186, -0.012, 17.816], [5.361, 4.164, 17.817], [5.361, -0.012, 17.816], [5.36, 2.077, 19.622], [5.36, 6.253, 19.622], [1.184, 2.077, 19.622], [1.184, 6.253, 19.622], [3.271, 4.163, 19.618], [3.271, -0.012, 19.618], [7.447, 4.163, 19.618], [7.447, -0.012, 19.618], [5.359, 4.164, 21.423], [5.359, -0.012, 21.423], [1.183, 4.164, 21.423], [1.183, -0.012, 21.423], [7.447, 2.076, 21.424], [7.447, 6.251, 21.424], [3.271, 2.076, 21.424], [3.271, 6.251, 21.424], [3.271, -0.012, 23.206], [3.271, 4.164, 23.206], [7.447, -0.011, 23.206], [7.447, 4.164, 23.206], [1.182, 2.074, 23.212], [1.182, 6.25, 23.212], [5.357, 2.074, 23.212], [5.357, 6.25, 23.212]]}, "structure_relaxed_in_r2scan": {"lattice_angstrom": [[8.351, 0.0, 0.0], [0.0, 8.351, 0.0], [-2.996, 2.074, 39.189]], "species": ["Pd", "Pd", "Pd", "Pd", "Pd", "Pd", "Pd", "Pd", "Ga", "Ga", "Ga", "Ga", "Sc", "Sc", "Sc", "Sc", "Sb", "Sb", "Sb", "Sb", "Ga", "Ga", "Ga", "Ga", "As", "As", "As", "As", "Ga", "Ga", "Ga", "Ga", "Sb", "Sb", "Sb", "Sb", "Ga", "Ga", "Ga", "Ga", "As", "As", "As", "As", "Ga", "Ga", "Ga", "Ga", "Sb", "Sb", "Sb", "Sb", "Ga", "Ga", "Ga", "Ga", "As", "As", "As", "As", "Ga", "Ga", "Ga", "Ga", "Sb", "Sb", "Sb", "Sb", "Ga", "Ga", "Ga", "Ga", "As", "As", "As", "As", "Sc", "Sc", "Sc", "Sc", "Ga", "Ga", "Ga", "Ga", "Pd", "Pd", "Pd", "Pd", "Pd", "Pd", "Pd", "Pd", "Sc", "Sc", "Sc", "Sc", "Ga", "Ga", "Ga", "Ga", "Pd", "Pd", "Pd", "Pd", "Pd", "Pd", "Pd", "Pd", "Sc", "Sc", "Sc", "Sc", "Ga", "Ga", "Ga", "Ga", "Pd", "Pd", "Pd", "Pd", "Pd", "Pd", "Pd", "Pd", "Sc", "Sc", "Sc", "Sc", "Ga", "Ga", "Ga", "Ga"], "cartesian_positions_angstrom": [[4.184, 6.266, -14.27], [0.008, 6.266, -14.27], [0.008, 2.09, -14.27], [4.184, 2.09, -14.27], [2.098, 4.178, -14.041], [6.273, 4.178, -14.04], [2.097, 8.353, -14.04], [6.273, 8.353, -14.04], [2.097, 6.265, -12.566], [2.097, 2.09, -12.566], [6.273, 6.265, -12.566], [6.273, 2.09, -12.566], [4.186, 0.003, -12.284], [0.011, 4.178, -12.284], [0.011, 8.354, -12.284], [4.186, 4.178, -12.284], [8.354, 2.09, -10.28], [4.179, 6.266, -10.28], [8.354, 6.266, -10.28], [4.179, 2.09, -10.28], [4.175, 4.178, -8.646], [-0.001, 8.354, -8.646], [-0.001, 4.178, -8.646], [4.175, 8.354, -8.646], [6.262, 8.355, -7.283], [6.262, 4.179, -7.283], [2.087, 0.004, -7.283], [2.087, 4.179, -7.283], [6.263, 6.267, -5.904], [6.263, 2.091, -5.904], [2.087, 6.267, -5.904], [2.087, 2.091, -5.904], [8.351, 6.264, -4.326], [0.0, 2.088, -4.326], [4.176, 6.264, -4.326], [4.176, 2.088, -4.326], [0.0, 0.0, -2.748], [0.0, 4.176, -2.748], [4.176, 0.0, -2.748], [4.176, 4.176, -2.748], [6.264, 8.351, -1.374], [6.264, 4.176, -1.374], [2.088, 0.0, -1.374], [2.088, 4.176, -1.374], [6.264, 6.264, 0.0], [6.264, 2.088, 0.0], [2.088, 6.264, 0.0], [2.088, 2.088, 0.0], [8.351, 6.264, 1.579], [0.0, 2.088, 1.579], [4.176, 6.264, 1.579], [4.176, 2.088, 1.579], [0.0, 0.0, 3.158], [0.0, 4.176, 3.158], [4.176, 0.0, 3.158], [4.176, 4.176, 3.158], [6.264, 8.351, 4.531], [6.264, 4.176, 4.531], [2.088, 0.0, 4.531], [2.088, 4.176, 4.531], [6.264, 6.263, 5.912], [6.264, 2.087, 5.912], [2.089, 6.263, 5.912], [2.088, 2.087, 5.912], [-0.005, 2.083, 7.482], [4.171, 6.259, 7.482], [4.171, 2.083, 7.482], [-0.005, 6.259, 7.482], [8.242, 4.17, 9.078], [4.066, 4.17, 9.078], [4.066, -0.006, 9.078], [8.242, -0.006, 9.078], [6.2, 4.167, 10.505], [2.024, 4.167, 10.505], [6.2, -0.008, 10.505], [2.024, -0.008, 10.505], [1.323, 2.078, 12.168], [5.499, 2.078, 12.168], [1.323, 6.254, 12.168], [5.499, 6.254, 12.168], [7.538, 4.165, 12.782], [3.362, -0.011, 12.782], [3.362, 4.165, 12.782], [7.538, -0.011, 12.782], [7.494, 6.252, 14.151], [3.318, 6.252, 14.151], [3.318, 2.077, 14.151], [7.494, 2.077, 14.152], [5.411, 4.164, 14.344], [1.236, -0.011, 14.345], [1.236, 4.164, 14.345], [5.411, -0.011, 14.345], [7.463, 4.164, 16.065], [7.463, -0.011, 16.065], [3.288, 4.164, 16.065], [3.288, -0.011, 16.065], [5.381, 6.252, 15.99], [5.381, 2.076, 15.989], [1.206, 6.252, 15.99], [1.206, 2.076, 15.99], [7.453, 6.252, 17.849], [7.453, 2.076, 17.848], [3.277, 6.252, 17.849], [3.277, 2.076, 17.848], [1.192, 4.164, 17.805], [1.192, -0.012, 17.805], [5.368, 4.164, 17.805], [5.368, -0.012, 17.805], [5.368, 2.076, 19.635], [5.367, 6.252, 19.636], [1.192, 2.076, 19.635], [1.192, 6.252, 19.635], [3.283, 4.164, 19.634], [3.283, -0.012, 19.634], [7.458, 4.164, 19.634], [7.458, -0.012, 19.634], [5.369, 4.164, 21.476], [5.369, -0.012, 21.476], [1.193, 4.164, 21.475], [1.193, -0.012, 21.475], [7.455, 2.076, 21.408], [7.454, 6.252, 21.408], [3.279, 2.076, 21.408], [3.279, 6.252, 21.408], [3.28, -0.012, 23.221], [3.28, 4.163, 23.221], [7.456, -0.012, 23.221], [7.456, 4.163, 23.221], [1.193, 2.075, 23.259], [1.193, 6.251, 23.259], [5.368, 2.075, 23.259], [5.368, 6.251, 23.259]]}}, {"contact_face": "(110)", "contact_strains_percent": [-1.1, -6.8], "area_angstrom2": 104.6, "formula": "As24Ga78Pd49Sb30Sc24", "electron_barrier_eV": -0.12, "hole_barrier_eV": 0.54, "interface_energy_J_per_m2": 0.3, "k_mesh": [4, 2, 1], "largest_force_eV_per_angstrom": 0.107, "relaxation_settled": true, "thickest_mixed_layer_angstrom": 0.0, "contact_atoms": 97, "contact_atoms_over_3.6_angstrom_from_the_semiconductors": 66, "structure_from_the_learned_potential": {"lattice_angstrom": [[8.351, 0.0, 0.0], [0.0, 12.527, 0.0], [-0.015, -0.653, 41.568]], "species": ["Ga", "Ga", "Pd", "Pd", "Ga", "Ga", "Sc", "Sc", "Sc", "Sc", "Pd", "Pd", "Pd", "Pd", "Pd", "Pd", "Ga", "Ga", "Ga", "Ga", "Pd", "Pd", "Pd", "Pd", "Sc", "Pd", "Pd", "Pd", "Pd", "Sc", "Sc", "Sc", "Pd", "Ga", "Ga", "Ga", "Ga", "Ga", "Ga", "Sb", "Sb", "Sb", "Sb", "Sb", "Sb", "Ga", "Ga", "Ga", "Ga", "Ga", "Ga", "As", "As", "As", "As", "As", "As", "Ga", "Ga", "Ga", "Ga", "Ga", "Ga", "Sb", "Sb", "Sb", "Sb", "Sb", "Sb", "Ga", "Ga", "Ga", "Ga", "Ga", "Ga", "As", "As", "As", "As", "As", "As", "Ga", "Ga", "Ga", "Ga", "Ga", "Ga", "Sb", "Sb", "Sb", "Sb", "Sb", "Sb", "Ga", "Ga", "Ga", "Ga", "Ga", "Ga", "As", "As", "As", "As", "As", "As", "Ga", "Ga", "Ga", "Ga", "Ga", "Ga", "Sb", "Sb", "Sb", "Sb", "Sb", "Sb", "Ga", "Ga", "Ga", "Ga", "Ga", "Ga", "As", "As", "As", "As", "As", "As", "Ga", "Ga", "Ga", "Ga", "Ga", "Ga", "Sb", "Sb", "Sb", "Sb", "Sb", "Sb", "Sc", "Sc", "Pd", "Pd", "Pd", "Pd", "Sc", "Sc", "Pd", "Pd", "Pd", "Pd", "Ga", "Ga", "Ga", "Ga", "Pd", "Pd", "Pd", "Sc", "Sc", "Pd", "Sc", "Sc", "Pd", "Pd", "Pd", "Ga", "Ga", "Pd", "Ga", "Ga", "Sc", "Sc", "Sc", "Sc", "Pd", "Pd", "Pd", "Pd", "Ga", "Ga", "Ga", "Ga", "Pd", "Pd", "Pd", "Pd", "Sc", "Sc", "Sc", "Sc", "Pd", "Pd", "Pd", "Pd", "Ga", "Ga", "Ga", "Ga", "Pd", "Pd", "Pd", "Pd"], "cartesian_positions_angstrom": [[2.081, 8.366, -16.636], [6.256, 8.31, -16.618], [8.354, 6.604, -16.597], [4.167, 10.063, -16.556], [6.263, 2.057, -16.194], [2.084, 2.011, -16.215], [2.339, 5.391, -16.409], [6.044, 5.307, -16.479], [1.822, 11.35, -16.436], [6.538, 11.324, -16.381], [4.186, 0.433, -16.331], [8.372, 3.646, -16.172], [4.149, 3.423, -16.077], [8.34, 0.743, -15.766], [8.341, 9.146, -15.547], [4.16, 7.517, -15.538], [4.183, 11.37, -14.285], [8.362, 5.344, -14.288], [4.206, 5.381, -14.227], [8.364, 11.234, -14.132], [1.876, 7.012, -14.132], [6.477, 6.991, -14.176], [2.281, 9.713, -14.137], [6.081, 9.699, -14.102], [4.177, 1.922, -13.88], [2.09, 3.941, -13.876], [6.294, 3.897, -13.952], [2.06, 0.161, -13.729], [6.302, 0.151, -13.711], [8.37, 2.183, -13.615], [4.178, 8.214, -12.804], [8.348, 8.416, -12.772], [4.226, 4.083, -12.04], [2.095, 5.751, -12.009], [6.292, 5.737, -12.044], [2.13, 10.887, -11.966], [6.213, 10.892, -11.944], [2.185, 2.037, -11.889], [6.184, 2.021, -11.893], [8.356, 6.185, -10.363], [8.353, 10.467, -10.352], [8.358, 2.132, -10.313], [4.167, 10.49, -10.286], [4.195, 6.332, -10.316], [4.182, 2.001, -10.137], [0.002, 8.336, -8.733], [0.003, 0.022, -8.715], [4.181, 4.211, -8.674], [0.003, 4.188, -8.657], [4.176, 8.412, -8.63], [4.176, 12.445, -8.543], [6.301, -0.003, -7.273], [6.269, 4.19, -7.295], [6.285, 8.353, -7.307], [2.054, 12.526, -7.269], [2.091, 4.192, -7.298], [2.069, 8.351, -7.305], [6.274, 10.436, -5.898], [6.265, 2.104, -5.903], [6.266, 6.266, -5.904], [2.077, 10.436, -5.898], [2.086, 2.106, -5.902], [2.086, 6.265, -5.904], [0.0, 10.439, -4.326], [8.351, 2.088, -4.326], [0.0, 6.264, -4.326], [4.176, 10.439, -4.326], [4.176, 2.088, -4.326], [4.176, 6.264, -4.326], [0.0, 0.0, -2.748], [8.351, 4.176, -2.748], [8.351, 8.351, -2.748], [4.176, 12.527, -2.748], [4.176, 4.176, -2.748], [4.176, 8.351, -2.748], [6.264, 0.0, -1.374], [6.264, 4.176, -1.374], [6.264, 8.351, -1.374], [2.088, 12.527, -1.374], [2.088, 4.176, -1.374], [2.088, 8.351, -1.374], [6.264, 10.439, 0.0], [6.264, 2.088, 0.0], [6.264, 6.264, 0.0], [2.088, 10.439, 0.0], [2.088, 2.088, 0.0], [2.088, 6.264, 0.0], [0.0, 10.439, 1.579], [8.351, 2.088, 1.579], [0.0, 6.264, 1.579], [4.176, 10.439, 1.579], [4.176, 2.088, 1.579], [4.176, 6.264, 1.579], [0.0, 0.0, 3.158], [8.351, 4.176, 3.158], [8.351, 8.351, 3.158], [4.176, 12.527, 3.158], [4.176, 4.176, 3.158], [4.176, 8.351, 3.158], [6.264, 0.0, 4.531], [6.264, 4.176, 4.531], [6.264, 8.351, 4.531], [2.088, 12.527, 4.531], [2.088, 4.176, 4.531], [2.088, 8.351, 4.531], [6.262, 10.442, 5.911], [6.262, 2.082, 5.894], [6.262, 6.272, 5.909], [2.086, 10.438, 5.908], [2.086, 2.085, 5.89], [2.086, 6.27, 5.908], [0.001, 2.056, 7.472], [4.172, 2.056, 7.472], [0.0, 10.435, 7.501], [4.171, 10.436, 7.502], [4.173, 6.282, 7.502], [-0.001, 6.282, 7.501], [-0.002, 4.153, 9.012], [4.178, 4.152, 9.013], [0.016, 12.518, 9.084], [4.16, 12.519, 9.084], [0.003, 8.366, 9.1], [4.17, 8.366, 9.101], [2.087, 4.134, 10.386], [6.264, 4.134, 10.393], [6.264, 12.518, 10.441], [2.086, -0.001, 10.51], [2.086, 8.396, 10.501], [6.262, 8.352, 10.497], [2.087, 6.226, 11.71], [6.261, 6.2, 11.78], [6.267, 2.071, 11.803], [2.086, 2.101, 11.86], [6.257, 10.464, 11.843], [2.08, 10.471, 11.955], [0.039, 6.241, 13.366], [4.13, 6.243, 13.368], [4.217, 1.993, 13.484], [8.309, 1.991, 13.496], [4.236, 10.543, 13.576], [8.272, 10.541, 13.578], [2.078, 4.073, 14.456], [6.258, 4.399, 14.592], [8.336, 8.325, 15.037], [4.167, 8.327, 15.04], [4.089, 0.019, 15.388], [0.063, 0.011, 15.401], [2.076, 10.238, 15.52], [6.25, 10.408, 15.834], [8.069, 2.867, 16.001], [4.428, 2.87, 15.988], [3.891, 5.636, 15.97], [0.271, 5.632, 15.967], [2.075, 1.417, 15.997], [6.254, 7.386, 15.984], [6.252, 1.065, 16.189], [2.077, 7.414, 16.112], [2.078, 3.558, 17.27], [6.259, 5.27, 17.33], [2.082, 11.896, 17.484], [4.378, 7.476, 18.095], [8.133, 7.464, 18.095], [6.258, 12.309, 18.373], [3.888, 1.331, 18.253], [0.279, 1.351, 18.281], [2.093, 9.076, 18.182], [6.259, 9.355, 18.365], [6.261, 2.66, 18.314], [-0.01, 10.755, 18.155], [4.176, 10.75, 18.173], [2.078, 6.136, 18.369], [4.155, 4.386, 18.332], [8.361, 4.389, 18.351], [6.276, 4.599, 20.331], [6.248, 10.798, 20.588], [2.067, 4.333, 20.434], [2.093, 10.918, 20.285], [8.38, 9.17, 20.422], [8.293, 2.843, 20.703], [4.153, 9.135, 20.479], [4.241, 2.855, 20.575], [2.088, 1.42, 20.771], [2.085, 7.657, 20.483], [6.265, 1.348, 20.586], [6.262, 7.666, 20.546], [4.126, 6.115, 20.54], [4.186, 12.449, 20.7], [8.386, 6.146, 20.57], [8.335, 12.456, 20.724], [4.193, 1.439, 23.03], [4.119, 7.547, 22.918], [8.304, 1.337, 23.142], [8.367, 7.786, 22.895], [6.298, 6.049, 22.685], [6.242, 12.264, 22.942], [2.016, 5.972, 22.692], [2.083, 12.283, 22.806], [8.342, 10.756, 22.723], [8.332, 4.469, 22.871], [4.152, 10.821, 22.86], [4.146, 4.506, 22.719], [2.049, 2.986, 23.04], [2.127, 9.338, 22.594], [6.247, 3.071, 22.733], [6.171, 9.251, 22.795]]}, "structure_relaxed_in_r2scan": {"lattice_angstrom": [[8.351, 0.0, 0.0], [0.0, 12.527, 0.0], [-0.014, -0.746, 41.564]], "species": ["Ga", "Ga", "Pd", "Pd", "Ga", "Ga", "Sc", "Sc", "Sc", "Sc", "Pd", "Pd", "Pd", "Pd", "Pd", "Pd", "Ga", "Ga", "Ga", "Ga", "Pd", "Pd", "Pd", "Pd", "Sc", "Pd", "Pd", "Pd", "Pd", "Sc", "Sc", "Sc", "Pd", "Ga", "Ga", "Ga", "Ga", "Ga", "Ga", "Sb", "Sb", "Sb", "Sb", "Sb", "Sb", "Ga", "Ga", "Ga", "Ga", "Ga", "Ga", "As", "As", "As", "As", "As", "As", "Ga", "Ga", "Ga", "Ga", "Ga", "Ga", "Sb", "Sb", "Sb", "Sb", "Sb", "Sb", "Ga", "Ga", "Ga", "Ga", "Ga", "Ga", "As", "As", "As", "As", "As", "As", "Ga", "Ga", "Ga", "Ga", "Ga", "Ga", "Sb", "Sb", "Sb", "Sb", "Sb", "Sb", "Ga", "Ga", "Ga", "Ga", "Ga", "Ga", "As", "As", "As", "As", "As", "As", "Ga", "Ga", "Ga", "Ga", "Ga", "Ga", "Sb", "Sb", "Sb", "Sb", "Sb", "Sb", "Ga", "Ga", "Ga", "Ga", "Ga", "Ga", "As", "As", "As", "As", "As", "As", "Ga", "Ga", "Ga", "Ga", "Ga", "Ga", "Sb", "Sb", "Sb", "Sb", "Sb", "Sb", "Sc", "Sc", "Pd", "Pd", "Pd", "Pd", "Sc", "Sc", "Pd", "Pd", "Pd", "Pd", "Ga", "Ga", "Ga", "Ga", "Pd", "Pd", "Pd", "Sc", "Sc", "Pd", "Sc", "Sc", "Pd", "Pd", "Pd", "Ga", "Ga", "Pd", "Ga", "Ga", "Sc", "Sc", "Sc", "Sc", "Pd", "Pd", "Pd", "Pd", "Ga", "Ga", "Ga", "Ga", "Pd", "Pd", "Pd", "Pd", "Sc", "Sc", "Sc", "Sc", "Pd", "Pd", "Pd", "Pd", "Ga", "Ga", "Ga", "Ga", "Pd", "Pd", "Pd", "Pd"], "cartesian_positions_angstrom": [[2.066, 8.388, -16.617], [6.241, 8.267, -16.612], [8.356, 6.617, -16.577], [4.15, 10.083, -16.574], [6.26, 2.068, -16.064], [2.079, 1.998, -16.261], [2.345, 5.445, -16.337], [6.089, 5.241, -16.537], [1.836, 11.342, -16.394], [6.53, 11.215, -16.24], [4.172, 0.455, -16.307], [8.42, 3.641, -16.093], [4.13, 3.444, -16.122], [8.33, 0.691, -15.928], [8.319, 9.107, -15.456], [4.142, 7.587, -15.462], [4.189, 11.352, -14.28], [8.375, 5.365, -14.256], [4.249, 5.389, -14.254], [8.375, 11.244, -14.114], [1.884, 7.021, -14.062], [6.479, 6.963, -14.204], [2.302, 9.692, -14.142], [6.049, 9.642, -14.037], [4.153, 1.955, -13.893], [2.113, 3.989, -13.82], [6.312, 3.886, -13.978], [2.063, 0.143, -13.745], [6.312, 0.175, -13.736], [8.404, 2.128, -13.674], [4.163, 8.199, -12.761], [8.323, 8.378, -12.765], [4.29, 4.062, -12.057], [2.106, 5.753, -11.959], [6.302, 5.749, -12.055], [2.124, 10.85, -11.985], [6.196, 10.921, -11.952], [2.191, 2.047, -11.885], [6.189, 2.04, -11.903], [8.345, 6.156, -10.34], [8.343, 10.48, -10.372], [8.359, 2.123, -10.341], [4.156, 10.526, -10.293], [4.212, 6.298, -10.301], [4.185, 2.014, -10.145], [-0.007, 8.336, -8.778], [0.002, 0.036, -8.727], [4.177, 4.177, -8.652], [-0.001, 4.144, -8.652], [4.177, 8.422, -8.68], [4.173, 12.474, -8.538], [6.302, -0.006, -7.269], [6.267, 4.183, -7.279], [6.281, 8.356, -7.33], [2.049, 12.526, -7.266], [2.084, 4.189, -7.282], [2.067, 8.35, -7.336], [6.275, 10.428, -5.911], [6.266, 2.094, -5.906], [6.267, 6.274, -5.915], [2.076, 10.426, -5.914], [2.086, 2.1, -5.906], [2.084, 6.275, -5.915], [0.0, 10.439, -4.326], [8.351, 2.088, -4.326], [0.0, 6.264, -4.326], [4.176, 10.439, -4.326], [4.176, 2.088, -4.326], [4.176, 6.264, -4.326], [0.0, 0.0, -2.748], [8.351, 4.176, -2.748], [8.351, 8.351, -2.748], [4.176, 12.527, -2.748], [4.176, 4.176, -2.748], [4.176, 8.351, -2.748], [6.264, 0.0, -1.374], [6.264, 4.176, -1.374], [6.264, 8.351, -1.374], [2.088, 12.527, -1.374], [2.088, 4.176, -1.374], [2.088, 8.351, -1.374], [6.264, 10.439, 0.0], [6.264, 2.088, 0.0], [6.264, 6.264, 0.0], [2.088, 10.439, 0.0], [2.088, 2.088, 0.0], [2.088, 6.264, 0.0], [0.0, 10.439, 1.579], [8.351, 2.088, 1.579], [0.0, 6.264, 1.579], [4.176, 10.439, 1.579], [4.176, 2.088, 1.579], [4.176, 6.264, 1.579], [0.0, 0.0, 3.158], [8.351, 4.176, 3.158], [8.351, 8.351, 3.158], [4.176, 12.527, 3.158], [4.176, 4.176, 3.158], [4.176, 8.351, 3.158], [6.264, 0.0, 4.531], [6.264, 4.176, 4.531], [6.264, 8.351, 4.531], [2.088, 12.527, 4.531], [2.088, 4.176, 4.531], [2.088, 8.351, 4.531], [6.263, 10.445, 5.915], [6.263, 2.079, 5.902], [6.262, 6.269, 5.916], [2.087, 10.434, 5.914], [2.087, 2.084, 5.9], [2.087, 6.266, 5.917], [0.0, 2.062, 7.474], [4.174, 2.06, 7.474], [0.0, 10.436, 7.499], [4.173, 10.437, 7.499], [4.175, 6.272, 7.504], [-0.002, 6.272, 7.502], [-0.01, 4.149, 9.032], [4.184, 4.147, 9.032], [0.023, 12.52, 9.088], [4.148, 12.52, 9.091], [-0.002, 8.361, 9.1], [4.174, 8.362, 9.1], [2.087, 4.141, 10.379], [6.262, 4.114, 10.42], [6.263, 12.484, 10.418], [2.083, 0.009, 10.525], [2.086, 8.418, 10.474], [6.262, 8.318, 10.495], [2.091, 6.253, 11.666], [6.268, 6.187, 11.82], [6.259, 2.012, 11.79], [2.081, 2.119, 11.875], [6.261, 10.432, 11.837], [2.082, 10.469, 11.978], [0.094, 6.272, 13.353], [4.09, 6.274, 13.357], [4.235, 2.051, 13.485], [8.281, 2.058, 13.494], [4.25, 10.542, 13.542], [8.266, 10.524, 13.553], [2.096, 4.033, 14.447], [6.278, 4.569, 14.566], [8.33, 8.333, 15.05], [4.181, 8.347, 15.042], [4.075, 0.052, 15.303], [0.077, 0.036, 15.296], [2.093, 10.239, 15.532], [6.242, 10.416, 15.935], [7.98, 2.897, 15.998], [4.571, 2.924, 15.967], [3.802, 5.653, 15.967], [0.376, 5.636, 15.962], [2.064, 1.375, 15.95], [6.25, 7.492, 16.055], [6.263, 0.987, 16.171], [2.08, 7.505, 16.176], [2.099, 3.545, 17.159], [6.268, 5.283, 17.223], [2.086, 11.882, 17.492], [4.365, 7.512, 18.138], [8.13, 7.48, 18.142], [6.269, 12.279, 18.4], [3.918, 1.314, 18.142], [0.272, 1.313, 18.236], [2.076, 9.104, 18.251], [6.263, 9.387, 18.497], [6.267, 2.665, 18.271], [0.005, 10.766, 18.303], [4.158, 10.743, 18.302], [2.073, 6.128, 18.392], [4.145, 4.409, 18.283], [8.385, 4.391, 18.293], [6.279, 4.674, 20.223], [6.239, 10.854, 20.716], [2.046, 4.31, 20.475], [2.074, 10.915, 20.357], [8.356, 9.174, 20.494], [8.297, 2.85, 20.536], [4.169, 9.157, 20.537], [4.197, 2.858, 20.424], [2.082, 1.43, 20.854], [2.088, 7.668, 20.514], [6.251, 1.354, 20.536], [6.248, 7.672, 20.599], [4.106, 6.074, 20.543], [4.143, 12.475, 20.568], [8.394, 6.139, 20.598], [8.341, 12.492, 20.771], [4.326, 1.394, 22.97], [4.097, 7.518, 22.888], [8.191, 1.436, 23.102], [8.383, 7.751, 22.904], [6.283, 6.033, 22.695], [6.318, 12.148, 23.316], [2.021, 5.916, 22.755], [2.07, 12.354, 22.943], [8.366, 10.779, 22.773], [8.354, 4.403, 22.884], [4.151, 10.853, 22.844], [4.107, 4.45, 22.73], [2.093, 2.899, 23.161], [2.12, 9.361, 22.626], [6.222, 3.184, 22.45], [6.197, 9.221, 22.88]]}}, {"contact_face": "(100)", "contact_strains_percent": [4.2, 4.2], "area_angstrom2": 87.2, "formula": "As21Ga55Pd40Sb20Sc22", "electron_barrier_eV": -0.06, "hole_barrier_eV": 0.47, "interface_energy_J_per_m2": 0.72, "rough_electron_barriers_at_the_semiconductors_upper_and_lower_faces_from_the_field_in_its_middle_eV": [0.04, -0.15], "depth_of_the_deepest_atom_whose_bonding_differs_from_the_bulks_angstrom": 4.4, "k_mesh": [4, 4, 1], "largest_force_eV_per_angstrom": 0.06, "relaxation_settled": true, "thickest_mixed_layer_angstrom": 2.0, "contact_atoms": 82, "contact_atoms_over_3.6_angstrom_from_the_semiconductors": 55, "structure_from_the_learned_potential": {"lattice_angstrom": [[4.176, 8.351, 0.0], [-8.351, 4.176, 0.0], [3.411, -1.787, 38.062]], "species": ["Pd", "Pd", "Pd", "Pd", "Pd", "Pd", "Pd", "Pd", "Sc", "Ga", "Ga", "Ga", "Ga", "Sc", "Sc", "Sc", "Pd", "Pd", "Pd", "Pd", "Pd", "Pd", "Pd", "Pd", "Sb", "Sb", "Sb", "Sb", "Sb", "Sc", "Ga", "Ga", "Ga", "Ga", "Ga", "As", "As", "As", "As", "As", "Ga", "Ga", "Ga", "Ga", "Ga", "Sb", "Sb", "Sb", "Sb", "Sb", "Ga", "Ga", "Ga", "Ga", "Ga", "As", "As", "As", "As", "As", "Ga", "Ga", "Ga", "Ga", "Ga", "Sb", "Sb", "Sb", "Sb", "Sb", "Ga", "Ga", "Ga", "Ga", "Ga", "As", "As", "As", "As", "As", "Ga", "Ga", "Ga", "Ga", "Ga", "Sb", "Sb", "Sb", "Sb", "Sb", "Ga", "Ga", "Ga", "Ga", "Ga", "Sc", "As", "As", "As", "As", "As", "As", "Sc", "Sc", "Sc", "Sc", "Ga", "Ga", "Ga", "Ga", "Pd", "Pd", "Pd", "Pd", "Pd", "Pd", "Pd", "Pd", "Ga", "Ga", "Sc", "Ga", "Ga", "Sc", "Sc", "Sc", "Pd", "Pd", "Pd", "Pd", "Pd", "Pd", "Pd", "Pd", "Sc", "Sc", "Sc", "Sc", "Ga", "Ga", "Ga", "Ga", "Pd", "Pd", "Pd", "Pd", "Pd", "Pd", "Pd", "Pd", "Sc", "Sc", "Sc", "Sc", "Ga", "Ga", "Ga", "Ga"], "cartesian_positions_angstrom": [[-3.827, 2.482, -15.095], [2.153, 4.654, -15.1], [-1.106, 3.668, -15.068], [-2.204, 6.826, -15.049], [0.316, 0.387, -15.049], [-2.952, 9.808, -15.001], [1.524, 8.164, -14.716], [-5.27, 5.866, -14.945], [0.163, 5.938, -13.695], [3.316, 6.536, -13.647], [-0.851, 8.735, -13.607], [0.884, 2.79, -13.636], [-3.009, 4.78, -13.623], [-5.738, 3.525, -13.469], [-4.203, 7.81, -13.335], [-2.019, 1.794, -12.998], [-8.183, 4.188, -12.316], [-1.986, 6.782, -12.178], [-0.922, 4.071, -12.133], [1.629, 7.583, -11.916], [1.978, 4.728, -12.103], [-2.518, 9.862, -12.047], [-6.024, 5.947, -11.914], [-3.761, 4.085, -11.317], [-0.044, 9.877, -10.922], [-4.66, 10.404, -10.446], [0.006, 2.07, -10.442], [-3.975, 6.612, -10.41], [-0.069, 6.118, -10.396], [-6.346, 3.8, -10.194], [-3.861, 4.231, -8.793], [-0.09, 8.275, -8.75], [3.887, 8.355, -8.684], [0.098, 4.098, -8.686], [-4.231, 8.473, -8.574], [-6.214, 4.16, -7.407], [2.084, 4.164, -7.23], [1.938, 8.364, -7.259], [-1.971, 4.179, -7.266], [-2.108, 8.402, -7.296], [-2.072, 10.475, -5.919], [-6.254, 6.228, -5.919], [2.077, 6.264, -5.883], [-2.098, 2.105, -5.888], [-2.09, 6.303, -5.909], [-4.176, 2.088, -4.326], [-4.176, 6.264, -4.326], [-4.176, 10.439, -4.326], [0.0, 2.088, -4.326], [0.0, 6.264, -4.326], [-4.176, 4.176, -2.748], [-4.176, 8.351, -2.748], [0.0, 0.0, -2.748], [0.0, 4.176, -2.748], [0.0, 8.351, -2.748], [-6.264, 4.176, -1.374], [2.088, 4.176, -1.374], [2.088, 8.351, -1.374], [-2.088, 4.176, -1.374], [-2.088, 8.351, -1.374], [-2.088, 10.439, 0.0], [-6.264, 6.264, 0.0], [2.088, 6.264, 0.0], [-2.088, 2.088, 0.0], [-2.088, 6.264, 0.0], [-4.176, 2.088, 1.579], [-4.176, 6.264, 1.579], [-4.176, 10.439, 1.579], [0.0, 2.088, 1.579], [0.0, 6.264, 1.579], [-4.176, 4.176, 3.158], [-4.176, 8.351, 3.158], [0.0, 0.0, 3.158], [0.0, 4.176, 3.158], [0.0, 8.351, 3.158], [-6.264, 4.176, 4.531], [2.088, 4.176, 4.531], [2.088, 8.351, 4.531], [-2.088, 4.176, 4.531], [-2.088, 8.351, 4.531], [-2.16, 10.424, 5.918], [-6.282, 6.28, 5.904], [2.079, 6.234, 5.934], [-2.059, 2.101, 5.892], [-2.028, 6.273, 5.865], [-4.13, 6.381, 7.351], [0.0, 6.193, 7.527], [-0.022, 2.186, 7.52], [-0.024, 10.436, 7.482], [-4.192, 10.285, 7.676], [-4.189, 4.347, 8.923], [0.255, 8.282, 9.061], [0.021, 0.102, 9.048], [-0.334, 4.192, 9.278], [-4.293, 7.994, 9.501], [-2.1, 10.454, 9.735], [-6.192, 4.742, 10.288], [-1.728, 7.929, 10.476], [2.208, 8.573, 10.445], [-2.482, 4.115, 10.616], [1.164, 4.59, 11.225], [-3.948, 10.117, 11.744], [-4.948, 7.686, 12.199], [-1.059, 5.957, 12.218], [-2.558, 2.002, 12.353], [-6.873, 3.895, 12.671], [2.422, 7.318, 12.603], [-1.56, 9.027, 12.774], [-3.854, 4.854, 12.83], [0.379, 2.938, 12.881], [1.148, 5.319, 13.895], [-4.636, 2.7, 14.054], [-2.874, 6.922, 14.13], [0.562, 8.22, 14.131], [-0.59, 0.966, 14.121], [-6.042, 5.946, 14.245], [-1.684, 4.021, 14.253], [-3.67, 9.778, 14.226], [-0.698, 6.144, 15.516], [-5.024, 7.997, 15.499], [2.68, 7.066, 15.49], [-2.582, 1.864, 15.596], [-6.823, 3.638, 15.607], [-1.578, 9.017, 15.67], [-3.913, 4.899, 15.663], [0.388, 3.046, 15.729], [-4.582, 2.684, 17.145], [-0.453, 0.713, 17.08], [-2.866, 7.012, 17.112], [1.399, 5.214, 17.031], [-3.815, 9.885, 17.065], [0.669, 8.149, 17.114], [-6.059, 5.791, 17.142], [-1.772, 4.109, 17.18], [-0.686, 6.19, 18.545], [-5.064, 7.939, 18.501], [-2.443, 1.836, 18.619], [-6.81, 3.592, 18.58], [-3.923, 4.958, 18.603], [0.316, 3.021, 18.6], [-1.583, 9.058, 18.601], [2.619, 7.012, 18.565], [0.621, 8.118, 20.114], [-3.853, 9.875, 19.995], [-1.803, 4.147, 20.088], [-6.134, 5.893, 20.042], [-2.866, 7.072, 20.049], [1.324, 5.103, 20.065], [-4.573, 2.731, 20.068], [-0.468, 0.607, 20.04], [0.206, 2.946, 21.51], [-3.943, 4.994, 21.527], [2.669, 6.948, 21.604], [-1.661, 9.139, 21.528], [-2.579, 1.775, 21.619], [-6.735, 3.794, 21.554], [-0.723, 6.114, 21.556], [-5.035, 7.988, 21.456]]}, "structure_relaxed_in_r2scan": {"lattice_angstrom": [[4.176, 8.351, 0.0], [-8.351, 4.176, 0.0], [3.393, -1.772, 38.008]], "species": ["Pd", "Pd", "Pd", "Pd", "Pd", "Pd", "Pd", "Pd", "Sc", "Ga", "Ga", "Ga", "Ga", "Sc", "Sc", "Sc", "Pd", "Pd", "Pd", "Pd", "Pd", "Pd", "Pd", "Pd", "Sb", "Sb", "Sb", "Sb", "Sb", "Sc", "Ga", "Ga", "Ga", "Ga", "Ga", "As", "As", "As", "As", "As", "Ga", "Ga", "Ga", "Ga", "Ga", "Sb", "Sb", "Sb", "Sb", "Sb", "Ga", "Ga", "Ga", "Ga", "Ga", "As", "As", "As", "As", "As", "Ga", "Ga", "Ga", "Ga", "Ga", "Sb", "Sb", "Sb", "Sb", "Sb", "Ga", "Ga", "Ga", "Ga", "Ga", "As", "As", "As", "As", "As", "Ga", "Ga", "Ga", "Ga", "Ga", "Sb", "Sb", "Sb", "Sb", "Sb", "Ga", "Ga", "Ga", "Ga", "Ga", "Sc", "As", "As", "As", "As", "As", "As", "Sc", "Sc", "Sc", "Sc", "Ga", "Ga", "Ga", "Ga", "Pd", "Pd", "Pd", "Pd", "Pd", "Pd", "Pd", "Pd", "Ga", "Ga", "Sc", "Ga", "Ga", "Sc", "Sc", "Sc", "Pd", "Pd", "Pd", "Pd", "Pd", "Pd", "Pd", "Pd", "Sc", "Sc", "Sc", "Sc", "Ga", "Ga", "Ga", "Ga", "Pd", "Pd", "Pd", "Pd", "Pd", "Pd", "Pd", "Pd", "Sc", "Sc", "Sc", "Sc", "Ga", "Ga", "Ga", "Ga"], "cartesian_positions_angstrom": [[-3.821, 2.437, -15.065], [2.174, 4.635, -15.078], [-1.107, 3.719, -15.049], [-2.13, 6.784, -15.03], [0.331, 0.432, -15.016], [-2.848, 9.766, -14.988], [1.617, 8.122, -14.691], [-5.31, 5.842, -14.954], [0.199, 5.939, -13.689], [3.37, 6.447, -13.603], [-0.762, 8.772, -13.574], [0.859, 2.821, -13.631], [-3.047, 4.771, -13.611], [-5.727, 3.493, -13.451], [-4.173, 7.77, -13.386], [-2.059, 1.834, -12.973], [-8.189, 4.156, -12.317], [-1.892, 6.84, -12.195], [-0.949, 4.11, -12.131], [1.596, 7.574, -11.913], [1.949, 4.684, -12.068], [-2.537, 9.846, -12.005], [-6.022, 5.916, -11.969], [-3.76, 4.164, -11.261], [-0.042, 9.922, -10.887], [-4.707, 10.432, -10.456], [0.048, 2.096, -10.483], [-3.965, 6.712, -10.521], [-0.06, 6.082, -10.36], [-6.331, 3.815, -10.209], [-3.867, 4.23, -8.785], [-0.108, 8.272, -8.766], [3.861, 8.394, -8.71], [0.116, 4.069, -8.668], [-4.264, 8.452, -8.584], [-6.228, 4.148, -7.414], [2.083, 4.158, -7.192], [1.922, 8.37, -7.258], [-1.967, 4.17, -7.257], [-2.128, 8.393, -7.308], [-2.076, 10.464, -5.93], [-6.258, 6.205, -5.92], [2.077, 6.274, -5.883], [-2.1, 2.101, -5.885], [-2.088, 6.297, -5.916], [-4.176, 2.088, -4.326], [-4.176, 6.264, -4.326], [-4.176, 10.439, -4.326], [0.0, 2.088, -4.326], [0.0, 6.264, -4.326], [-4.176, 4.176, -2.748], [-4.176, 8.351, -2.748], [0.0, 0.0, -2.748], [0.0, 4.176, -2.748], [0.0, 8.351, -2.748], [-6.264, 4.176, -1.374], [2.088, 4.176, -1.374], [2.088, 8.351, -1.374], [-2.088, 4.176, -1.374], [-2.088, 8.351, -1.374], [-2.088, 10.439, 0.0], [-6.264, 6.264, 0.0], [2.088, 6.264, 0.0], [-2.088, 2.088, 0.0], [-2.088, 6.264, 0.0], [-4.176, 2.088, 1.579], [-4.176, 6.264, 1.579], [-4.176, 10.439, 1.579], [0.0, 2.088, 1.579], [0.0, 6.264, 1.579], [-4.176, 4.176, 3.158], [-4.176, 8.351, 3.158], [0.0, 0.0, 3.158], [0.0, 4.176, 3.158], [0.0, 8.351, 3.158], [-6.264, 4.176, 4.531], [2.088, 4.176, 4.531], [2.088, 8.351, 4.531], [-2.088, 4.176, 4.531], [-2.088, 8.351, 4.531], [-2.169, 10.421, 5.929], [-6.28, 6.28, 5.904], [2.071, 6.231, 5.94], [-2.07, 2.101, 5.892], [-2.043, 6.274, 5.869], [-4.138, 6.374, 7.366], [-0.011, 6.189, 7.521], [-0.033, 2.165, 7.5], [-0.034, 10.422, 7.471], [-4.196, 10.265, 7.658], [-4.223, 4.313, 8.912], [0.249, 8.276, 9.06], [0.022, 0.078, 9.034], [-0.36, 4.169, 9.268], [-4.293, 7.996, 9.506], [-2.129, 10.432, 9.771], [-6.222, 4.72, 10.262], [-1.699, 7.904, 10.491], [2.208, 8.585, 10.426], [-2.511, 4.116, 10.597], [1.146, 4.561, 11.159], [-3.957, 10.158, 11.757], [-4.964, 7.726, 12.209], [-0.999, 5.916, 12.252], [-2.529, 2.012, 12.375], [-6.834, 3.914, 12.7], [2.445, 7.363, 12.601], [-1.54, 8.98, 12.775], [-3.825, 4.83, 12.849], [0.383, 3.011, 12.88], [1.289, 5.313, 14.038], [-4.64, 2.649, 14.065], [-2.904, 6.906, 14.126], [0.575, 8.162, 14.124], [-0.554, 1.0, 14.128], [-6.042, 5.994, 14.246], [-1.713, 4.012, 14.26], [-3.627, 9.803, 14.233], [-0.686, 6.12, 15.505], [-5.041, 8.058, 15.487], [2.716, 7.089, 15.536], [-2.576, 1.857, 15.606], [-6.803, 3.619, 15.618], [-1.55, 8.963, 15.67], [-3.935, 4.897, 15.661], [0.388, 3.077, 15.733], [-4.619, 2.678, 17.132], [-0.443, 0.747, 17.077], [-2.903, 7.007, 17.108], [1.395, 5.227, 17.103], [-3.746, 9.874, 17.066], [0.672, 8.156, 17.126], [-6.058, 5.813, 17.136], [-1.777, 4.126, 17.174], [-0.702, 6.193, 18.549], [-5.054, 7.966, 18.496], [-2.456, 1.841, 18.604], [-6.818, 3.626, 18.584], [-3.948, 4.954, 18.589], [0.305, 3.066, 18.598], [-1.545, 9.06, 18.606], [2.657, 7.014, 18.582], [0.658, 8.094, 20.105], [-3.772, 9.861, 19.994], [-1.834, 4.158, 20.055], [-6.158, 5.931, 20.025], [-2.868, 7.082, 20.032], [1.301, 5.098, 20.065], [-4.59, 2.734, 20.041], [-0.467, 0.647, 20.027], [0.169, 2.969, 21.501], [-3.972, 5.01, 21.493], [2.726, 6.927, 21.566], [-1.606, 9.115, 21.539], [-2.599, 1.767, 21.597], [-6.726, 3.823, 21.559], [-0.709, 6.104, 21.551], [-5.042, 8.004, 21.429]]}}, {"contact_face": "(100)", "contact_strains_percent": [-6.8, -6.8], "area_angstrom2": 87.2, "formula": "As20Ga61Pd41Sb20Sc25", "electron_barrier_eV": 0.05, "hole_barrier_eV": 0.36, "interface_energy_J_per_m2": 0.83, "rough_electron_barriers_at_the_semiconductors_upper_and_lower_faces_from_the_field_in_its_middle_eV": [0.12, -0.02], "k_mesh": [4, 4, 1], "largest_force_eV_per_angstrom": 0.093, "relaxation_settled": true, "thickest_mixed_layer_angstrom": 0.0, "contact_atoms": 91, "contact_atoms_over_3.6_angstrom_from_the_semiconductors": 71, "structure_from_the_learned_potential": {"lattice_angstrom": [[4.176, 8.351, 0.0], [-8.351, 4.176, 0.0], [-2.146, -2.217, 39.765]], "species": ["Pd", "Pd", "Pd", "Pd", "Pd", "Pd", "Pd", "Pd", "Pd", "Pd", "Ga", "Ga", "Ga", "Ga", "Ga", "Sc", "Sc", "Sc", "Sc", "Sc", "Pd", "Sb", "Sb", "Sb", "Sb", "Sb", "Ga", "Ga", "Ga", "Ga", "Ga", "As", "As", "As", "As", "As", "Ga", "Ga", "Ga", "Ga", "Ga", "Sb", "Sb", "Sb", "Sb", "Sb", "Ga", "Ga", "Ga", "Ga", "Ga", "As", "As", "As", "As", "As", "Ga", "Ga", "Ga", "Ga", "Ga", "Sb", "Sb", "Sb", "Sb", "Sb", "Ga", "Ga", "Ga", "Ga", "Ga", "As", "As", "As", "As", "As", "Ga", "Ga", "Ga", "Ga", "Ga", "Sb", "Sb", "Sb", "Sb", "Sb", "Ga", "Ga", "Ga", "Ga", "Ga", "As", "Ga", "As", "As", "As", "As", "Sc", "Sc", "Sc", "Sc", "Sc", "Ga", "Ga", "Ga", "Ga", "Ga", "Pd", "Pd", "Pd", "Pd", "Pd", "Pd", "Pd", "Pd", "Pd", "Pd", "Sc", "Sc", "Sc", "Sc", "Sc", "Ga", "Ga", "Ga", "Ga", "Ga", "Pd", "Pd", "Pd", "Pd", "Pd", "Pd", "Pd", "Pd", "Pd", "Pd", "Sc", "Sc", "Sc", "Sc", "Sc", "Ga", "Ga", "Ga", "Ga", "Ga", "Pd", "Pd", "Pd", "Pd", "Pd", "Pd", "Pd", "Pd", "Pd", "Pd", "Sc", "Sc", "Sc", "Sc", "Sc", "Ga", "Ga", "Ga", "Ga", "Ga"], "cartesian_positions_angstrom": [[0.603, 2.828, -14.615], [0.969, 5.748, -14.585], [-4.41, 9.518, -14.548], [-4.829, 6.586, -14.529], [-8.153, 4.062, -14.572], [-2.256, 3.299, -14.536], [1.45, 8.579, -14.48], [-1.947, 6.2, -14.446], [-5.226, 3.725, -14.432], [-1.513, 9.088, -14.396], [-1.024, 1.503, -13.102], [-2.741, 10.832, -13.012], [-6.102, 8.292, -13.105], [-0.271, 7.376, -12.929], [-3.556, 4.956, -12.877], [-3.879, 2.017, -12.774], [-6.543, 5.502, -12.48], [2.695, 6.905, -12.479], [-3.301, 7.903, -12.484], [-0.609, 4.459, -12.516], [-6.871, 7.852, -10.785], [-0.673, 1.99, -10.462], [0.526, 6.423, -10.438], [-4.479, 6.187, -10.369], [-3.503, 10.424, -10.276], [-0.554, 10.44, -10.082], [-4.106, 8.295, -8.705], [0.033, 4.225, -8.75], [-8.351, 4.203, -8.72], [-0.029, 8.315, -8.61], [-4.251, 4.222, -8.62], [-6.307, 4.258, -7.238], [2.116, 4.208, -7.325], [2.096, 8.336, -7.303], [-2.077, 4.187, -7.362], [-2.086, 8.267, -7.238], [-2.098, 10.44, -5.916], [-6.269, 6.323, -5.885], [2.091, 6.275, -5.901], [-2.075, 2.091, -5.934], [-2.088, 6.213, -5.886], [-4.176, 2.088, -4.326], [-4.176, 6.264, -4.326], [-4.176, 10.439, -4.326], [0.0, 2.088, -4.326], [0.0, 6.264, -4.326], [-4.176, 4.176, -2.748], [-4.176, 8.351, -2.748], [0.0, 0.0, -2.748], [0.0, 4.176, -2.748], [0.0, 8.351, -2.748], [-6.264, 4.176, -1.374], [2.088, 4.176, -1.374], [2.088, 8.351, -1.374], [-2.088, 4.176, -1.374], [-2.088, 8.351, -1.374], [-2.088, 10.439, 0.0], [-6.264, 6.264, 0.0], [2.088, 6.264, 0.0], [-2.088, 2.088, 0.0], [-2.088, 6.264, 0.0], [-4.176, 2.088, 1.579], [-4.176, 6.264, 1.579], [-4.176, 10.439, 1.579], [0.0, 2.088, 1.579], [0.0, 6.264, 1.579], [-4.176, 4.176, 3.158], [-4.176, 8.351, 3.158], [0.0, 0.0, 3.158], [0.0, 4.176, 3.158], [0.0, 8.351, 3.158], [-6.264, 4.176, 4.531], [2.088, 4.176, 4.531], [2.088, 8.351, 4.531], [-2.088, 4.176, 4.531], [-2.088, 8.351, 4.531], [-2.025, 10.462, 5.95], [-6.338, 6.246, 5.858], [2.078, 6.264, 5.848], [-2.089, 2.118, 5.967], [-2.087, 6.236, 5.916], [-4.212, 10.503, 7.422], [-4.264, 6.235, 7.381], [0.062, 6.178, 7.482], [-4.144, 2.205, 7.632], [0.025, 2.05, 7.601], [-4.166, 8.377, 8.861], [0.041, 8.3, 8.976], [0.387, 4.142, 9.169], [-4.44, 4.38, 9.279], [4.004, 8.267, 9.176], [-2.103, 8.204, 10.12], [-2.948, 5.933, 10.66], [-5.858, 7.994, 10.603], [1.888, 8.416, 10.628], [-1.5, 3.901, 10.692], [-6.509, 3.93, 10.661], [-5.338, 5.742, 12.294], [-4.467, 11.649, 12.376], [0.535, 4.648, 12.412], [-2.608, 2.184, 12.412], [-2.024, 8.039, 12.698], [-1.533, 11.089, 12.845], [0.973, 7.622, 12.904], [-4.921, 8.644, 12.915], [-2.386, 5.151, 12.993], [0.173, 1.872, 13.041], [-0.252, 9.388, 14.328], [-3.218, 9.876, 14.343], [-4.077, 3.947, 14.372], [-0.687, 6.389, 14.426], [2.232, 6.067, 14.457], [2.644, 8.957, 14.485], [-6.553, 7.32, 14.505], [-3.729, 6.886, 14.508], [-6.956, 4.374, 14.531], [-1.129, 3.516, 14.573], [-1.535, 11.007, 16.242], [0.123, 1.862, 16.321], [-2.406, 5.224, 16.26], [-4.856, 8.576, 16.275], [0.928, 7.74, 16.248], [-5.315, 5.603, 16.284], [0.558, 4.799, 16.273], [-1.961, 8.135, 16.169], [-4.47, 11.471, 16.266], [-2.817, 2.291, 16.249], [-6.968, 4.35, 18.034], [-1.14, 3.552, 18.034], [-3.63, 6.883, 18.042], [2.203, 6.056, 18.031], [-0.3, 9.381, 18.052], [-3.208, 9.801, 18.053], [2.61, 8.962, 18.036], [-4.058, 3.944, 18.045], [-6.55, 7.312, 18.03], [-0.718, 6.471, 18.026], [-5.315, 5.632, 19.836], [0.536, 4.796, 19.848], [-1.962, 8.126, 19.841], [-4.482, 11.477, 19.849], [-2.796, 2.284, 19.855], [-4.896, 8.555, 19.838], [0.956, 7.709, 19.858], [-1.55, 11.056, 19.85], [0.117, 1.873, 19.845], [-2.385, 5.204, 19.835], [-6.547, 7.3, 21.658], [-0.729, 6.464, 21.653], [-3.216, 9.793, 21.633], [2.617, 8.96, 21.668], [-4.06, 3.965, 21.639], [-6.976, 4.368, 21.648], [-1.139, 3.556, 21.674], [-3.633, 6.88, 21.628], [2.212, 6.032, 21.669], [-0.31, 9.383, 21.648], [-4.834, 8.527, 23.443], [0.919, 7.705, 23.424], [-1.555, 11.052, 23.428], [0.134, 1.863, 23.404], [-2.423, 5.246, 23.445], [-4.473, 11.455, 23.419], [-2.813, 2.311, 23.401], [-5.306, 5.62, 23.439], [0.545, 4.782, 23.419], [-1.968, 8.137, 23.515]]}, "structure_relaxed_in_r2scan": {"lattice_angstrom": [[4.176, 8.351, 0.0], [-8.351, 4.176, 0.0], [-2.128, -2.219, 39.8]], "species": ["Pd", "Pd", "Pd", "Pd", "Pd", "Pd", "Pd", "Pd", "Pd", "Pd", "Ga", "Ga", "Ga", "Ga", "Ga", "Sc", "Sc", "Sc", "Sc", "Sc", "Pd", "Sb", "Sb", "Sb", "Sb", "Sb", "Ga", "Ga", "Ga", "Ga", "Ga", "As", "As", "As", "As", "As", "Ga", "Ga", "Ga", "Ga", "Ga", "Sb", "Sb", "Sb", "Sb", "Sb", "Ga", "Ga", "Ga", "Ga", "Ga", "As", "As", "As", "As", "As", "Ga", "Ga", "Ga", "Ga", "Ga", "Sb", "Sb", "Sb", "Sb", "Sb", "Ga", "Ga", "Ga", "Ga", "Ga", "As", "As", "As", "As", "As", "Ga", "Ga", "Ga", "Ga", "Ga", "Sb", "Sb", "Sb", "Sb", "Sb", "Ga", "Ga", "Ga", "Ga", "Ga", "As", "Ga", "As", "As", "As", "As", "Sc", "Sc", "Sc", "Sc", "Sc", "Ga", "Ga", "Ga", "Ga", "Ga", "Pd", "Pd", "Pd", "Pd", "Pd", "Pd", "Pd", "Pd", "Pd", "Pd", "Sc", "Sc", "Sc", "Sc", "Sc", "Ga", "Ga", "Ga", "Ga", "Ga", "Pd", "Pd", "Pd", "Pd", "Pd", "Pd", "Pd", "Pd", "Pd", "Pd", "Sc", "Sc", "Sc", "Sc", "Sc", "Ga", "Ga", "Ga", "Ga", "Ga", "Pd", "Pd", "Pd", "Pd", "Pd", "Pd", "Pd", "Pd", "Pd", "Pd", "Sc", "Sc", "Sc", "Sc", "Sc", "Ga", "Ga", "Ga", "Ga", "Ga"], "cartesian_positions_angstrom": [[0.579, 2.829, -14.661], [0.929, 5.734, -14.604], [-4.433, 9.518, -14.591], [-4.846, 6.582, -14.549], [-8.162, 4.075, -14.633], [-2.235, 3.316, -14.541], [1.446, 8.542, -14.444], [-1.971, 6.213, -14.46], [-5.241, 3.737, -14.445], [-1.558, 9.09, -14.383], [-1.031, 1.485, -13.128], [-2.8, 10.862, -13.059], [-6.114, 8.291, -13.131], [-0.291, 7.385, -12.95], [-3.567, 4.957, -12.906], [-3.914, 2.036, -12.802], [-6.551, 5.535, -12.429], [2.667, 6.856, -12.453], [-3.327, 7.902, -12.467], [-0.62, 4.478, -12.495], [-6.911, 7.906, -10.808], [-0.675, 1.997, -10.465], [0.556, 6.438, -10.434], [-4.474, 6.157, -10.362], [-3.418, 10.396, -10.271], [-0.514, 10.418, -10.044], [-4.119, 8.267, -8.717], [0.031, 4.22, -8.753], [-8.335, 4.209, -8.733], [-0.021, 8.288, -8.58], [-4.23, 4.214, -8.595], [-6.303, 4.251, -7.235], [2.116, 4.209, -7.31], [2.113, 8.33, -7.29], [-2.063, 4.178, -7.34], [-2.096, 8.258, -7.232], [-2.098, 10.435, -5.92], [-6.268, 6.327, -5.885], [2.095, 6.269, -5.898], [-2.071, 2.085, -5.93], [-2.089, 6.202, -5.88], [-4.176, 2.088, -4.326], [-4.176, 6.264, -4.326], [-4.176, 10.439, -4.326], [0.0, 2.088, -4.326], [0.0, 6.264, -4.326], [-4.176, 4.176, -2.748], [-4.176, 8.351, -2.748], [0.0, 0.0, -2.748], [0.0, 4.176, -2.748], [0.0, 8.351, -2.748], [-6.264, 4.176, -1.374], [2.088, 4.176, -1.374], [2.088, 8.351, -1.374], [-2.088, 4.176, -1.374], [-2.088, 8.351, -1.374], [-2.088, 10.439, 0.0], [-6.264, 6.264, 0.0], [2.088, 6.264, 0.0], [-2.088, 2.088, 0.0], [-2.088, 6.264, 0.0], [-4.176, 2.088, 1.579], [-4.176, 6.264, 1.579], [-4.176, 10.439, 1.579], [0.0, 2.088, 1.579], [0.0, 6.264, 1.579], [-4.176, 4.176, 3.158], [-4.176, 8.351, 3.158], [0.0, 0.0, 3.158], [0.0, 4.176, 3.158], [0.0, 8.351, 3.158], [-6.264, 4.176, 4.531], [2.088, 4.176, 4.531], [2.088, 8.351, 4.531], [-2.088, 4.176, 4.531], [-2.088, 8.351, 4.531], [-2.027, 10.464, 5.957], [-6.341, 6.248, 5.849], [2.078, 6.262, 5.851], [-2.091, 2.121, 5.977], [-2.077, 6.235, 5.914], [-4.21, 10.522, 7.422], [-4.265, 6.263, 7.343], [0.064, 6.17, 7.479], [-4.144, 2.227, 7.638], [0.033, 2.046, 7.596], [-4.15, 8.39, 8.848], [0.034, 8.302, 8.954], [0.417, 4.128, 9.157], [-4.435, 4.426, 9.245], [3.997, 8.283, 9.19], [-2.095, 8.158, 10.108], [-2.905, 5.891, 10.646], [-5.829, 7.984, 10.587], [1.863, 8.391, 10.627], [-1.484, 3.849, 10.671], [-6.476, 3.838, 10.626], [-5.37, 5.742, 12.226], [-4.449, 11.649, 12.298], [0.54, 4.656, 12.334], [-2.573, 2.158, 12.367], [-2.041, 8.063, 12.715], [-1.5, 11.109, 12.856], [0.972, 7.61, 12.931], [-4.928, 8.642, 12.939], [-2.424, 5.159, 13.003], [0.192, 1.881, 13.012], [-0.24, 9.396, 14.306], [-3.221, 9.91, 14.312], [-4.084, 3.95, 14.394], [-0.683, 6.363, 14.4], [2.236, 6.068, 14.492], [2.651, 8.956, 14.482], [-6.562, 7.322, 14.536], [-3.768, 6.883, 14.532], [-6.966, 4.38, 14.572], [-1.132, 3.52, 14.588], [-1.532, 10.998, 16.24], [0.113, 1.863, 16.315], [-2.41, 5.218, 16.252], [-4.858, 8.582, 16.276], [0.93, 7.741, 16.237], [-5.315, 5.6, 16.27], [0.548, 4.804, 16.246], [-1.965, 8.13, 16.105], [-4.468, 11.472, 16.24], [-2.822, 2.28, 16.211], [-6.969, 4.346, 18.009], [-1.148, 3.552, 18.023], [-3.636, 6.889, 18.05], [2.193, 6.068, 18.031], [-0.302, 9.372, 18.073], [-3.198, 9.797, 18.07], [2.608, 8.964, 18.033], [-4.062, 3.934, 18.055], [-6.556, 7.316, 18.018], [-0.732, 6.479, 18.035], [-5.321, 5.635, 19.84], [0.532, 4.794, 19.849], [-1.965, 8.122, 19.848], [-4.476, 11.476, 19.855], [-2.799, 2.278, 19.869], [-4.898, 8.557, 19.839], [0.964, 7.712, 19.872], [-1.551, 11.062, 19.861], [0.114, 1.869, 19.85], [-2.389, 5.195, 19.836], [-6.547, 7.304, 21.682], [-0.733, 6.468, 21.653], [-3.215, 9.791, 21.635], [2.616, 8.955, 21.702], [-4.061, 3.969, 21.648], [-6.976, 4.37, 21.673], [-1.138, 3.565, 21.699], [-3.63, 6.883, 21.626], [2.209, 6.026, 21.692], [-0.321, 9.374, 21.658], [-4.826, 8.526, 23.46], [0.912, 7.701, 23.447], [-1.544, 11.054, 23.445], [0.132, 1.867, 23.418], [-2.424, 5.244, 23.47], [-4.461, 11.458, 23.459], [-2.812, 2.309, 23.432], [-5.302, 5.626, 23.494], [0.532, 4.783, 23.476], [-1.962, 8.134, 23.616]]}}], "notes_on_the_results": {"notes": ["at electron barriers under 0.19 eV the Fermi level is inside r²SCAN's own conduction band, whose electrons may hold the barrier up", "in 1 of its 4 cells the two crystals have mixed, so the interface isn't abrupt: the barrier there is that of the mixed layer found, and not of the contact's own crystal and face, and the interface energy includes the heat of that reaction, as far as this thin cell and short search let it go", "the search could add or remove atoms at the chemical potentials given, as if from a reservoir, and the interface energy includes what that gained; had the two crystals been their only source, with pure elements left over or the alloy's proportions shifted, the same cells would give 1.19 J/m², or less if those elements reacted in turn", "along (001) this ordered alloy is a stack of pure planes, and the search tried only three of each face's four endings, so which parent compound's layer meets the contact, and a surplus of up to a plane, may come from that limit or from only a slight preference"]}, "run_times": ["structure search with the learned potential PET-MAD, 5 runs (132 to 205 atoms): 802 to 1,308 s each on 16 vCPUs (AMD EPYC).", "r²SCAN relaxation in our DFT code, 3 runs (132 to 167 atoms): 202 to 333 s each on 16 vCPUs (AMD EPYC, Intel Xeon).", "r²SCAN single point in our DFT code (132 atoms): 2,744 s on 16 vCPUs (Intel Xeon).", "r²SCAN relaxation in our DFT code (205 atoms): 288 s on 60 vCPUs (AMD EPYC).", "r²SCAN single point in our DFT code, 3 runs (158 to 205 atoms): 152 to 254 s each on 60 vCPUs (AMD EPYC, Intel Xeon)."]}